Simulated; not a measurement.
{"series": "Ir(CH3NC(CH3)NCH2)* → Ir* + CH3NC(CH3)NCH2*, on the clean faces of conductors", "what_changes": "the face", "about": "These values are gathered from the members' own records, and the series may have further members that aren't given here. A pair of members is compared in the methods that have both. The methods disagree on it if two put it in opposite orders, each by more than any stated margin, and it's otherwise too close to tell if one is within that margin. Signs are counted likewise. A percentage is null where the mean size is within the margin. Agreement between methods doesn't show that they're right.", "quantities": [{"quantity": "the reaction's energy, in eV", "methods_and_checks": ["Plane-wave PAW DFT. rev-vdW-DF2 made the structures and vibrations, from starts that learned potentials proposed, and r²SCAN+rVV10, optB88-vdW and RPBE are single points on those structures. optB88-vdW is close kin to rev-vdW-DF2, so their agreement shows little, and RPBE has no dispersion, so it binds large fragments too weakly. A star marks what is adsorbed. Each fragment is alone in its cell on a clean face, where a film that grows is crowded and rough. Energies are electronic, with no zero-point energy unless they say so. Against 9 binding energies of H, O and small molecules on Ru, Rh and Ir, derived from measurements, the mean absolute error was 0.33 eV (29% of the mean size) in rev-vdW-DF2, 0.49 (43%) in r²SCAN+rVV10, 0.33 (29%) in optB88-vdW and 0.29 (25%) in RPBE. In rev-vdW-DF2, all of them were too strong. RPBE's error is mostly that of NH₃ and two alkanes, which it binds too weakly or not at all. In rev-vdW-DF2, 7 differences between them of over 0.2 eV (0.61 on average) were 25% off, and 100% had the right sign. So rev-vdW-DF2 missed our pass mark (0.2 eV and 25%, with differences under 50% off and 85% right in sign). Trends between faces are barely tested. No measured case had a halogen, a precursor or a large ligand, or was on Mo or a compound. In all 26 whole reactions that were checked against tabulated enthalpies (of metal halides, carbonyls and RuO₄), all four methods put the way from the gaseous precursor to the film too far uphill, by a mean 1.6 to 1.9 eV a molecule (47% to 57% of the mean size). Their spread doesn't show this error, and how it's shared among the steps is unknown."], "members": [{"member": "Ir(111)", "rev-vdW-DF2": 0.13, "r²SCAN+rVV10": 0.13, "optB88-vdW": 0.15, "RPBE": 0.44}, {"member": "IrAl(110)", "rev-vdW-DF2": 0.05, "r²SCAN+rVV10": 0.12, "optB88-vdW": -0.03, "RPBE": 0.05}], "agreement": {"margin": 0.05, "all methods but RPBE": {"on_each_member's_sign": {"agree": 1, "disagree": 0, "too_close_to_tell": 1}, "on_each_pair's_order": {"agree": 0, "disagree": 0, "too_close_to_tell": 1}}, "all methods": {"on_each_member's_sign": {"agree": 1, "disagree": 0, "too_close_to_tell": 1}, "on_each_pair's_order": {"agree": 0, "disagree": 0, "too_close_to_tell": 1}}, "r²SCAN+rVV10 against rev-vdW-DF2": {"on_each_member's_sign": {"agree": 1, "disagree": 0, "too_close_to_tell": 1}, "on_each_pair's_order": {"agree": 0, "disagree": 0, "too_close_to_tell": 1}, "mean_difference": 0.035, "mean_absolute_difference_as_percent_of_the_mean_size": 38.9, "mean_absolute_difference_in_changes_between_members_as_percent_of_their_mean_size": 87.5}, "optB88-vdW against rev-vdW-DF2": {"on_each_member's_sign": {"agree": 1, "disagree": 0, "too_close_to_tell": 1}, "on_each_pair's_order": {"agree": 1, "disagree": 0}, "mean_difference": -0.03, "mean_absolute_difference_as_percent_of_the_mean_size": 55.6, "mean_absolute_difference_in_changes_between_members_as_percent_of_their_mean_size": 125.0}, "RPBE against rev-vdW-DF2": {"on_each_member's_sign": {"agree": 1, "disagree": 0, "too_close_to_tell": 1}, "on_each_pair's_order": {"agree": 1, "disagree": 0}, "mean_difference": 0.155, "mean_absolute_difference_as_percent_of_the_mean_size": 172.2, "mean_absolute_difference_in_changes_between_members_as_percent_of_their_mean_size": 387.5}}}, {"quantity": "the barrier, as the rise from the reactants to the highest of them, the top and the products, in eV", "methods_and_checks": ["Plane-wave PAW DFT. rev-vdW-DF2 made the structures and vibrations, from starts that learned potentials proposed, and r²SCAN+rVV10, optB88-vdW and RPBE are single points on those structures. optB88-vdW is close kin to rev-vdW-DF2, so their agreement shows little, and RPBE has no dispersion, so it binds large fragments too weakly. A star marks what is adsorbed. Each fragment is alone in its cell on a clean face, where a film that grows is crowded and rough. Energies are electronic, with no zero-point energy unless they say so. Against 15 barriers of small molecules on Ru, Rh, Ir and NiAl, derived from measurements (three are those of functionals that match molecular beams, one of them RPBE), the mean absolute error was 0.41 eV (46% of the mean size) in rev-vdW-DF2, 0.50 (55%) in r²SCAN+rVV10, 0.35 (39%) in optB88-vdW and 0.16 (18%) in RPBE. On average rev-vdW-DF2 put the 7 from the gas 0.56 eV (77%) too low, the 5 splittings on the surface 0.29 eV (31%) too low and the 3 recombinations 0.28 eV (22%) too high. In rev-vdW-DF2, 29 differences between them of over 0.2 eV (0.87 on average) were 58% off, and 86% had the right sign. So rev-vdW-DF2 missed our pass mark (0.2 eV and 25%, with differences under 50% off and 85% right in sign). RPBE met it. Trends between faces are barely tested. No measured case had a halogen, a precursor or a large ligand, or was on Mo or a silicide. In all 26 whole reactions that were checked against tabulated enthalpies (of metal halides, carbonyls and RuO₄), all four methods put the way from the gaseous precursor to the film too far uphill, by a mean 1.6 to 1.9 eV a molecule (47% to 57% of the mean size). Their spread doesn't show this error, and how it's shared among the steps is unknown."], "members": [{"member": "Ir(111)", "rev-vdW-DF2": 0.87, "r²SCAN+rVV10": 0.9, "optB88-vdW": 0.85, "RPBE": 1.23}, {"member": "IrAl(110)", "rev-vdW-DF2": 0.95, "r²SCAN+rVV10": 0.98, "optB88-vdW": 0.91, "RPBE": 1.07}], "agreement": {"margin": 0.05, "all methods but RPBE": {"on_each_member's_sign": {"agree": 2, "disagree": 0}, "on_each_pair's_order": {"agree": 1, "disagree": 0}}, "all methods": {"on_each_member's_sign": {"agree": 2, "disagree": 0}, "on_each_pair's_order": {"agree": 0, "disagree": 1}}, "r²SCAN+rVV10 against rev-vdW-DF2": {"on_each_member's_sign": {"agree": 2, "disagree": 0}, "on_each_pair's_order": {"agree": 1, "disagree": 0}, "mean_difference": 0.03, "mean_absolute_difference_as_percent_of_the_mean_size": 3.3, "mean_absolute_difference_in_changes_between_members_as_percent_of_their_mean_size": 0.0}, "optB88-vdW against rev-vdW-DF2": {"on_each_member's_sign": {"agree": 2, "disagree": 0}, "on_each_pair's_order": {"agree": 1, "disagree": 0}, "mean_difference": -0.03, "mean_absolute_difference_as_percent_of_the_mean_size": 3.3, "mean_absolute_difference_in_changes_between_members_as_percent_of_their_mean_size": 25.0}, "RPBE against rev-vdW-DF2": {"on_each_member's_sign": {"agree": 2, "disagree": 0}, "on_each_pair's_order": {"agree": 0, "disagree": 1}, "mean_difference": 0.24, "mean_absolute_difference_as_percent_of_the_mean_size": 26.4, "mean_absolute_difference_in_changes_between_members_as_percent_of_their_mean_size": 300.0}}}]}